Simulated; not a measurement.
{"formula": "SrSn2Se3", "space_group": "Pmc2_1", "property": "Mössbauer parameters", "of": {"nucleus": "119Sn"}, "method": {"name": "r²SCAN+rVV10", "program": "dft", "known_error": "In our tests its isomer shifts missed 27 measured ones by 0.12 mm/s on average, and its splittings were typically a quarter off, and too large for tin(II)."}, "notes": ["The parameters are for atoms at rest. Velocities are for the γ ray of 23.87 keV. The splitting has the sign of eQVzz, for the excited level's tabulated quadrupole moment Q of −132 mb (Stone, IAEA, INDC(NDS)-0833, 2021). A site's number counts its element's sites in the structure's order.", "The isomer shift is against CaSnO₃ or SnO₂, from the density at the nucleus by a straight line that is fitted to the measured shifts of 27 sites. How well it ranks similar crystals hasn't been tested.", "Spin–orbit coupling is left out, which can move the gradients at and beside Sn. In our tests it moved some heavy elements' by next to nothing, and Bi's in Bi₂Se₃ by over half.", "Where the asymmetry is near 1, the signs and Vzz's axis say little."], "caution": "The crystal's structure or ground state is in some doubt; see the notes after the results.", "values": {"sites": {"Sn1": {"isomer_shift_mm_per_s": 3.33, "quadrupole_splitting_mm_per_s": 0.97, "Vzz_1e21_V_per_m2": -11.7, "asymmetry": 0.16, "Vzz_axis": "towards a neighbouring Se"}, "Sn2": {"isomer_shift_mm_per_s": 3.62, "quadrupole_splitting_mm_per_s": -0.57, "Vzz_1e21_V_per_m2": 6.01, "asymmetry": 0.95, "Vzz_axis": "along a"}}, "mean_isomer_shift_mm_per_s": 3.48}, "structure": {"cell": {"a": 4.049, "b": 11.112, "c": 7.502}, "sites": [["Sr", "2a", 0, 0.1316, 0], ["Sn", "2a", 0, 0.1807, 0.4656], ["Sn", "2b", 0.5, 0.4973, 0.5045], ["Se", "2a", 0, 0.3705, 0.6902], ["Se", "2b", 0.5, 0.0637, 0.6903], ["Se", "2b", 0.5, 0.2943, 0.208]], "relaxed_in": "r²SCAN+rVV10", "starting_structure": "a calculated one from the Alexandria database"}, "ground_state": {"method": "r²SCAN+rVV10", "program": "dft", "energy_above_hull_meV_per_atom": 108, "magnetic_order": "none"}, "notes_on_the_results": {"notes": ["By Löwdin's projections, Sn1's valence shell holds 1.71 s and 1.85 p electrons, of which the p orbital along the axis of Vzz holds 0.68 electrons, and the two across it 0.59 each on average; Sn2's valence shell holds 1.86 s and 1.75 p electrons, of which the p orbital along the axis of Vzz holds 0.54 electrons, and the two across it 0.61 each on average. These counts move charge from anions to cations, so they compare only between sites with like neighbours, and to about 0.03 electron. In our tests an imbalance of under 0.2 electron followed the gradient poorly. In a few test crystals an s electron was worth about +3.6 mm/s of shift, and a p electron −0.4.", "The remaining notes are on the crystal's structure and ground state.", "Another structure of this formula, one from Alexandria in space group Immm, lies 52 meV per atom below the crystal.", "At its size, the gap in r²SCAN+rVV10 is typically 20 to 40% too narrow, by our tests, and can be under half the real one."]}, "run_times": {"this_property": ["r²SCAN+rVV10 single point with electric field gradients (12 atoms, 120 k-points): 57 s on 4 vCPUs (Intel Xeon).", "r²SCAN+rVV10 single point (12 atoms, 120 k-points): 93 s on 4 vCPUs (Intel Xeon).", "Together these used 10 vCPU-minutes."]}}